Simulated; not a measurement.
{"formula": "CuInAl4Se8", "space_group": "C2", "property": "dielectric response", "method": {"name": "r²SCAN perturbation theory, at 0 K", "program": "dft", "known_error": "In our tests against measurements, in r²SCAN, electronic permittivities over 5, in transition metals' compounds, were typically 16% too high (12 crystals), and static ones under 20 in those compounds were 13% off (10, mostly measured at room temperature)."}, "notes": ["In our tests on crystals that have gaps under 1.5 eV and no Pb or Bi, the electronic permittivity was up to 40% off.", "Our six compounds of Cu had electronic permittivities 15 to 38% too high.", "The indices and the reflectance, at normal incidence, hold well below the gap and above the vibrations, and the polarisability is by Clausius and Mossotti's relation. A single permittivity is a mean over directions, and the single index and the reflectance follow from the mean electronic permittivity. The principal indices are listed lowest first, and the birefringence is their spread.", "Tensors have x along a and y in the plane of a and b, and a Born tensor is that of the atom at its site's listed position, with a row for each direction of the field. An element's sites are numbered in the structure's order.", "The listed frequencies are harmonic, at Γ and transverse, with each degenerate set given once. Stability away from Γ wasn't calculated.", "The static permittivity is for a cell that keeps its shape, so it leaves out any part from a piezoelectric strain.", "The remaining notes are on the crystal's structure and ground state.", "r²SCAN puts Cu's and Ag's filled d levels too high, so such a compound's gap is typically 0.6 to 1.1 eV too narrow, and can close."], "caution": "Some of these results are doubtful; see the notes after them.", "structure": {"cell": {"a": 7.99, "b": 10.883, "c": 7.978, "beta": 90.19}, "sites": [["Cu", "2a", 0, 0, 0], ["In", "2b", 0, 0.5038, 0.5], ["Al", "2a", 0, 0.5122, 0], ["Al", "2b", 0, 0.9911, 0.5], ["Al", "4c", 0.2408, 0.7522, 0.2392], ["Se", "4c", 0.0049, 0.3655, 0.233], ["Se", "4c", 0.0053, 0.8722, 0.7486], ["Se", "4c", 0.2315, 0.139, 0.4965], ["Se", "4c", 0.2495, 0.6289, 0.9953]], "relaxed_in": "r²SCAN", "starting_structure": "a guess, made by putting other elements into another crystal's structure, and relaxing or resizing it with learned potentials"}, "values": {"static_permittivity": 8.92, "electronic_permittivity": 6.19, "ionic_permittivity": 2.73, "refractive_index": 2.49, "principal_refractive_indices": [2.479, 2.486, 2.501], "birefringence": 0.023, "reflectance_below_the_gap": 0.182, "electronic_polarisability_Å3_per_formula_unit": 52.5, "static_permittivity_tensor": [[8.81, 0, -0.01], [0, 9.13, 0], [-0.01, 0, 8.81]], "electronic_permittivity_tensor": [[6.25, 0, -0.01], [0, 6.14, 0], [-0.01, 0, 6.18]], "born_charges_e": [{"site": "Cu", "mean": 0.85, "tensor": [[0.92, 0, -0.04], [0, 0.72, 0], [0.02, 0, 0.91]]}, {"site": "In", "mean": 2.82, "tensor": [[2.97, 0, 0.31], [0, 2.51, 0], [-0.33, 0, 2.97]]}, {"site": "Al1", "mean": 2.53, "tensor": [[2.64, 0, -0.39], [0, 2.31, 0], [0.5, 0, 2.65]]}, {"site": "Al2", "mean": 2.52, "tensor": [[2.64, 0, -0.54], [0, 2.33, 0], [0.41, 0, 2.6]]}, {"site": "Al3", "mean": 2.5, "tensor": [[2.25, 0.04, -0.01], [0, 3.0, -0.11], [0.04, 0.19, 2.26]]}, {"site": "Se1", "mean": -1.77, "tensor": [[-1.31, -0.64, 0.05], [-0.68, -1.75, 0.12], [-0.08, 0.18, -2.25]]}, {"site": "Se2", "mean": -1.65, "tensor": [[-1.44, -0.47, 0.35], [-0.53, -1.7, 0.3], [0.15, 0.45, -1.81]]}, {"site": "Se3", "mean": -1.8, "tensor": [[-2.22, -0.09, -0.01], [-0.04, -1.83, -0.69], [-0.13, -0.63, -1.33]]}, {"site": "Se4", "mean": -1.65, "tensor": [[-1.87, -0.51, -0.06], [-0.39, -1.66, -0.51], [-0.28, -0.46, -1.42]]}], "infrared_active_frequencies_cm-1": [50, 54, 60, 65, 73, 75, 79, 81, 92, 97, 107, 121, 124, 133, 134, 139, 158, 162, 162, 177, 188, 193, 202, 204, 208, 210, 219, 289, 300, 303, 320, 342, 356, 362, 366, 384, 385, 395, 401], "permittivity_that_each_adds": [0.09, 0.04, 0.06, 0.01, 0.11, 0.16, 0.01, 0.04, 0.01, 0.01, 0.0, 0.01, 0.01, 0.04, 0.07, 0.0, 0.02, 0.03, 0.0, 0.02, 0.0, 0.03, 0.02, 0.14, 0.13, 0.0, 0.1, 0.12, 0.47, 0.16, 0.14, 0.01, 0.15, 0.11, 0.17, 0.0, 0.06, 0.02, 0.12], "other_optical_frequencies_cm-1": [], "highest_polar_longitudinal_frequency_cm-1": 417}, "ground_state": {"method": "r²SCAN", "program": "dft", "energy_above_hull_meV_per_atom": 0, "magnetic_order": "none"}, "notes_on_the_results": {"notes": ["The k-mesh may be coarse for the vibrations. It wasn't refined further, since a small error in their forces would change the static permittivity by under 4%.", "The least direct gap is only 0.96 eV in r²SCAN, whose gaps are usually too narrow, so the electronic permittivity and the figures that grow with it may be too large. In our tests r²SCAN's ε∞ was 7% above measurement in GaAs, but 29% in Cu₂O, whose band edge has d states.", "Of the 2.73 that the ions add to the mean permittivity, 0.47 comes from the vibration at 300 cm⁻¹ (kinetic energy 76% Al and 23% Se). The lowest vibration that adds 0.1 or more is at 73 cm⁻¹ (65% Se, 18% Cu and 10% In), and adds 0.11. The polar vibrations' mean frequency, weighted by what each adds and taken over inverse squares, is 143 cm⁻¹. That leaves out those under 54 cm⁻¹, which together add only 0.09.", "The lowest optical vibration's kinetic energy is 57% Se, 21% In and 14% Cu, and the highest one's 87% Al and 13% Se."]}, "run_times": {"this_property": ["r²SCAN DFPT Γ-point phonons, permittivity and Born charges with their ground state (14 atoms, 60 k-points, further k-points of its own for the field's response): 2.1 min on 16 vCPUs (AMD EPYC)."]}}